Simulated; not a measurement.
{"material": "amorphous Hf₀.₇Ta₀.₃O₂.₁₅ on Si", "family": "amorphous insulators on silicon, germanium and other cubic channels", "design": {"channel": "Si", "host": "Hf", "guest": "Ta", "share": 0.3, "nitrogen": 0}, "what": "one periodic stack of amorphous Hf₀.₇Ta₀.₃O₂.₁₅ and Si(001), with two interfaces", "formula": "Hf24Ta10O89Si88", "method": "A stack is periodic, with two abrupt interfaces on Si(001), and has no native oxide, interlayer, hydrogen or fixed charge. The insulator has just enough extra anions to take the electrons of the faces' cut bonds. The insulator was melted and quenched between the faces by the learned potential PET-MAD, with every mass set to 25 u, under restraints that keep the channel whole, its back bonds free of anions, the anions apart and the film unpolarised. Then r²SCAN relaxed it for up to about eight steps at one k-point, with the channel's inner planes held, and lined up the two sides by the potentials at their atoms. The insulator's edges are medians over 6 cells of the glass alone, which PET-MAD quenched and r²SCAN relaxed. They are from PBE0 with 1/ε∞ of exact exchange, in one snapshot of PET-MAD's zero-point and 300 K vibrations. The channel's edges are HSE06's at r²SCAN's lattice, with the valence edge raised as spin–orbit coupling raises r²SCAN's. The code is our DFT code, but for the channel's lattice and spin–orbit shift and the glass's ε∞, which are VASP's.", "check_against_measurements": {"summary": "This method failed its check, against internal photoemission from one group on 12 channels and photoemission from seven groups on silicon. Between channels, a change in the insulator's conduction edge over the channel's valence edge was 0.68 eV off (root mean square), where 0.5 was allowed and predicting no change gives 0.70. A change of insulator was 0.69 eV off for electrons, against 0.64, and 0.87 for holes, against 0.92. Without silica, both were about twice as far off as predicting no change. Against internal photoemission, the conduction edges of insulators other than silica lay 0.5 eV too low on silicon, on average, and 0.5 eV too high on germanium. Barriers for holes were 0.7 eV too high on average, and Al₂O₃'s and HfO₂'s on silicon 0.9 to 2.3 eV too high. Nine of the alloy channels weren't compared, SiGe among them. The channel's gap, which the barrier for electrons subtracts, is unchecked, as are the density, the permittivity and the bonds.", "properties": {}}, "caveats": ["The potential feels no long-range field, and it sets where the ions near the interface end up, and so the interface's dipole. Melting eight pairs again in r²SCAN moved their mean barriers by up to 0.7 eV, and the standard errors leave that out.", "A stack has a gap if r²SCAN gives it over 0.3 eV at its one k-point. The others are averaged in, and the mean is unsound if they are the majority.", "By our own rule, a cell is partly crystallised if its cations' strongest Bragg peak is over half a perfect crystal's. Glassy ones have 0.15 to 0.4 of it, and some lie between.", "The hybrid's gaps of these glasses can miss those of real films by about 2 eV either way. Silica's is 9.9 eV against a measured 8.9 (Afanas'ev and Stesmans, 2000)."], "against_photoemission": "This very pair wasn't compared. In the check's HfO₂ on Si, the insulator's conduction edge over the channel's valence edge is 0.65 eV below the median of 3 series of measurements (whose values span 0.1 eV), and the barrier for holes is 1.12 eV above the median of 6 series of measurements (whose values span 0.6 eV). In the check's Hf₀.₇Si₀.₃O₂ on Si, the insulator's conduction edge over the channel's valence edge is 0.37 eV below the median of 2 series of measurements (whose values span 0.5 eV), and the barrier for holes is 1.20 eV above the median of 2 series of measurements (whose values span 0.6 eV). In the check's Hf₀.₉Si₀.₁O₂ on Si, the insulator's conduction edge over the channel's valence edge is 0.25 eV below one group's measured value, and the barrier for holes is 0.63 eV above one group's measured value. This design may miss by another amount.", "this_stack": {"electron_barrier_ev": 0.952, "hole_barrier_ev": 3.681, "r2scan_gap_at_one_k_point_ev": 1.062}, "mean_of_all_stacks": {"electron_barrier_ev": 1.02, "hole_barrier_ev": 3.621, "percent_with_a_gap": 100.0}, "partly_crystallised": false, "strongest_bragg_peak_of_the_cations": 0.34, "mean_atom_of_the_channel_faces": {"bonds_to_insulator_anions": 2.0, "bonds_to_insulator_cations": 0.0, "bonds_along_the_face": 0.0, "share_with_under_four_bonds": 0.0}, "largest_force_left_ev_angstrom": 0.124, "quench_ps": 13.8, "structure_from_learned_potential": {"lattice_angstrom": [[10.88, 0.0, 0.0], [0.0, 10.88, 0.0], [0.0, 0.0, 29.866]], "sites_fractional": [["Si", 0.0105, 0.0269, 0.4629], ["Si", 0.2299, 0.2178, 0.4533], ["Si", 0.0189, 0.5178, 0.4521], ["Si", 0.2228, 0.7285, 0.4544], ["Si", 0.5177, 0.0078, 0.4554], ["Si", 0.7205, 0.2224, 0.4628], ["Si", 0.5029, 0.5254, 0.4593], ["Si", 0.7358, 0.7071, 0.4614], ["Si", 0.1255, 0.3684, 0.4102], ["Si", 0.3723, 0.1115, 0.4092], ["Si", 0.1124, 0.8775, 0.4142], ["Si", 0.3701, 0.6272, 0.4094], ["Si", 0.6173, 0.3735, 0.4168], ["Si", 0.8698, 0.1273, 0.4142], ["Si", 0.6352, 0.8657, 0.4146], ["Si", 0.8713, 0.6182, 0.4081], ["Si", 0.9949, 0.2485, 0.3656], ["Si", 0.2436, 0.9919, 0.3649], ["Si", 0.9952, 0.7512, 0.3652], ["Si", 0.2493, 0.4966, 0.3646], ["Si", 0.4969, 0.2489, 0.3668], ["Si", 0.7515, 0.997, 0.3667], ["Si", 0.5022, 0.7517, 0.366], ["Si", 0.7435, 0.4915, 0.3656], ["Si", 0.125, 0.125, 0.3187], ["Si", 0.375, 0.375, 0.3187], ["Si", 0.125, 0.625, 0.3187], ["Si", 0.375, 0.875, 0.3187], ["Si", 0.625, 0.125, 0.3187], ["Si", 0.875, 0.375, 0.3187], ["Si", 0.625, 0.625, 0.3187], ["Si", 0.875, 0.875, 0.3187], ["Si", 0.0, 0.0, 0.2732], ["Si", 0.25, 0.25, 0.2732], ["Si", 0.0, 0.5, 0.2732], ["Si", 0.25, 0.75, 0.2732], ["Si", 0.5, 0.0, 0.2732], ["Si", 0.75, 0.25, 0.2732], ["Si", 0.5, 0.5, 0.2732], ["Si", 0.75, 0.75, 0.2732], ["Si", 0.125, 0.375, 0.2277], ["Si", 0.375, 0.125, 0.2277], ["Si", 0.125, 0.875, 0.2277], ["Si", 0.375, 0.625, 0.2277], ["Si", 0.625, 0.375, 0.2277], ["Si", 0.875, 0.125, 0.2277], ["Si", 0.625, 0.875, 0.2277], ["Si", 0.875, 0.625, 0.2277], ["Si", 0.0, 0.25, 0.1821], ["Si", 0.25, 0.0, 0.1821], ["Si", 0.0, 0.75, 0.1821], ["Si", 0.25, 0.5, 0.1821], ["Si", 0.5, 0.25, 0.1821], ["Si", 0.75, 0.0, 0.1821], ["Si", 0.5, 0.75, 0.1821], ["Si", 0.75, 0.5, 0.1821], ["Si", 0.125, 0.125, 0.1366], ["Si", 0.375, 0.375, 0.1366], ["Si", 0.125, 0.625, 0.1366], ["Si", 0.375, 0.875, 0.1366], ["Si", 0.625, 0.125, 0.1366], ["Si", 0.875, 0.375, 0.1366], ["Si", 0.625, 0.625, 0.1366], ["Si", 0.875, 0.875, 0.1366], ["Si", 0.0073, 0.9913, 0.0941], ["Si", 0.2602, 0.2456, 0.092], ["Si", 0.9989, 0.5029, 0.0898], ["Si", 0.2512, 0.7473, 0.0896], ["Si", 0.5002, 0.0018, 0.0896], ["Si", 0.7452, 0.2548, 0.0903], ["Si", 0.5032, 0.4971, 0.0891], ["Si", 0.753, 0.7453, 0.0909], ["Si", 0.138, 0.3784, 0.0508], ["Si", 0.3849, 0.131, 0.0409], ["Si", 0.127, 0.8733, 0.0441], ["Si", 0.3742, 0.62, 0.0439], ["Si", 0.6317, 0.3806, 0.0387], ["Si", 0.8761, 0.1176, 0.0548], ["Si", 0.6248, 0.87, 0.0471], ["Si", 0.8757, 0.6257, 0.0409], ["Si", 0.026, 0.2252, 0.018], ["Si", 0.2294, 0.0253, 0.0016], ["Si", 0.9774, 0.7771, 0.9973], ["Si", 0.2652, 0.478, 0.9974], ["Si", 0.4857, 0.2821, 0.9912], ["Si", 0.7736, 0.9809, 0.0082], ["Si", 0.5172, 0.7298, 0.001], ["Si", 0.7328, 0.5303, 0.9894], ["Ta", 0.9928, 0.769, 0.6199], ["O", 0.4289, 0.5797, 0.7883], ["O", 0.0268, 0.3837, 0.7485], ["O", 0.672, 0.2895, 0.6365], ["Ta", 0.8016, 0.7316, 0.7588], ["O", 0.83, 0.2722, 0.7057], ["O", 0.0603, 0.9303, 0.75], ["O", 0.5415, 0.2597, 0.9401], ["O", 0.4215, 0.9411, 0.7323], ["O", 0.641, 0.822, 0.7739], ["O", 0.714, 0.6996, 0.8627], ["Hf", 0.8622, 0.9987, 0.5701], ["O", 0.3027, 0.0015, 0.8603], ["O", 0.7592, 0.7757, 0.7003], ["Ta", 0.6847, 0.0817, 0.9058], ["O", 0.645, 0.1026, 0.7333], ["Hf", 0.1421, 0.7496, 0.74], ["O", 0.1236, 0.1239, 0.4726], ["Hf", 0.3204, 0.3486, 0.5536], ["O", 0.9496, 0.4782, 0.4975], ["O", 0.2696, 0.7667, 0.5042], ["O", 0.529, 0.4662, 0.7189], ["O", 0.2984, 0.3645, 0.7406], ["Hf", 0.1032, 0.6159, 0.9053], ["O", 0.4407, 0.22, 0.6677], ["Hf", 0.8019, 0.5392, 0.8714], ["O", 0.8389, 0.152, 0.6074], ["O", 0.353, 0.4844, 0.6596], ["O", 0.9871, 0.4475, 0.9], ["O", 0.3867, 0.6874, 0.5853], ["Hf", 0.3457, 0.7981, 0.6439], ["O", 0.8259, 0.8447, 0.605], ["Hf", 0.5863, 0.4659, 0.783], ["O", 0.0317, 0.7936, 0.6821], ["O", 0.2906, 0.7115, 0.7008], ["Hf", 0.3192, 0.1111, 0.6428], ["O", 0.4711, 0.945, 0.5021], ["O", 0.969, 0.6677, 0.7621], ["O", 0.2568, 0.7326, 0.8921], ["Hf", 0.0601, 0.9953, 0.6818], ["O", 0.4783, 0.3963, 0.5858], ["O", 0.2076, 0.4847, 0.5579], ["O", 0.6846, 0.0072, 0.5569], ["Hf", 0.5895, 0.918, 0.7138], ["O", 0.6215, 0.1956, 0.8617], ["O", 0.5326, 0.7908, 0.666], ["Ta", 0.212, 0.1611, 0.8517], ["O", 0.261, 0.1062, 0.7861], ["O", 0.4995, 0.2985, 0.8037], ["O", 0.5492, 0.9639, 0.8993], ["Hf", 0.5017, 0.3402, 0.8782], ["O", 0.1931, 0.524, 0.9532], ["Hf", 0.6378, 0.8523, 0.8436], ["O", 0.4553, 0.7856, 0.9568], ["O", 0.7648, 0.2512, 0.5136], ["Ta", 0.97, 0.2848, 0.9164], ["O", 0.8106, 0.1372, 0.8003], ["Ta", 0.348, 0.6358, 0.8431], ["O", 0.7288, 0.5855, 0.7748], ["Hf", 0.3727, 0.8823, 0.9095], ["O", 0.7727, 0.5045, 0.9376], ["O", 0.7044, 0.492, 0.5517], ["O", 0.4124, 0.9618, 0.6083], ["O", 0.8739, 0.8843, 0.987], ["Ta", 0.8815, 0.2922, 0.7649], ["O", 0.6118, 0.1196, 0.4681], ["Hf", 0.7641, 0.3189, 0.5759], ["O", 0.4519, 0.7943, 0.8466], ["O", 0.0238, 0.6925, 0.5603], ["O", 0.2769, 0.9773, 0.9535], ["O", 0.192, 0.5493, 0.8444], ["Hf", 0.537, 0.9136, 0.5616], ["O", 0.2539, 0.7946, 0.7926], ["Hf", 0.0452, 0.5179, 0.8015], ["O", 0.809, 0.7088, 0.5083], ["O", 0.6446, 0.4505, 0.8512], ["O", 0.9995, 0.1537, 0.7569], ["O", 0.2712, 0.2088, 0.5916], ["O", 0.8888, 0.415, 0.8168], ["O", 0.2398, 0.9416, 0.6655], ["O", 0.1091, 0.1943, 0.9038], ["Hf", 0.3426, 0.5313, 0.7225], ["O", 0.614, 0.7478, 0.5747], ["Hf", 0.5383, 0.5698, 0.5651], ["O", 0.1669, 0.1532, 0.6869], ["O", 0.1194, 0.127, 0.994], ["Hf", 0.5088, 0.3887, 0.6554], ["O", 0.6064, 0.5592, 0.6309], ["O", 0.1781, 0.5752, 0.7565], ["O", 0.3055, 0.2751, 0.4946], ["Hf", 0.2152, 0.6625, 0.5554], ["O", 0.1256, 0.6169, 0.469], ["O", 0.1779, 0.7425, 0.6158], ["O", 0.9093, 0.4087, 0.5832], ["O", 0.6223, 0.6313, 0.9857], ["Hf", 0.3585, 0.9468, 0.7954], ["Hf", 0.8813, 0.5677, 0.5489], ["O", 0.8553, 0.866, 0.7978], ["O", 0.7113, 0.0607, 0.9679], ["Hf", 0.1744, 0.2459, 0.7491], ["Ta", 0.6217, 0.1691, 0.7935], ["O", 0.8826, 0.0394, 0.6869], ["O", 0.9485, 0.9925, 0.5111], ["O", 0.5381, 0.0183, 0.8089], ["O", 0.4233, 0.519, 0.8774], ["O", 0.6085, 0.6282, 0.474], ["O", 0.0213, 0.724, 0.9492], ["O", 0.8286, 0.2029, 0.9015], ["O", 0.9674, 0.6281, 0.8531], ["O", 0.7676, 0.9708, 0.8713], ["O", 0.4427, 0.4988, 0.5094], ["O", 0.1401, 0.2897, 0.8175], ["Ta", 0.7536, 0.1443, 0.6678], ["Ta", 0.9521, 0.0125, 0.7941], ["O", 0.9528, 0.2983, 0.9775], ["O", 0.8711, 0.6359, 0.6251], ["O", 0.3721, 0.3793, 0.9819], ["O", 0.6469, 0.0108, 0.6572], ["O", 0.0534, 0.0371, 0.8401], ["Hf", 0.6973, 0.7179, 0.6361], ["O", 0.7033, 0.3244, 0.7708], ["O", 0.0205, 0.9509, 0.614], ["O", 0.3428, 0.2517, 0.8741]]}, "structure_after_r2scan": {"lattice_angstrom": [[10.88, 0.0, 0.0], [0.0, 10.88, 0.0], [0.0, 0.0, 29.866]], "sites_fractional": [["Si", 0.0116, 0.0316, 0.4609], ["Si", 0.2313, 0.2209, 0.4517], ["Si", 0.0201, 0.5208, 0.4499], ["Si", 0.2231, 0.7324, 0.4514], ["Si", 0.519, 0.0124, 0.453], ["Si", 0.7207, 0.2265, 0.4606], ["Si", 0.5045, 0.5303, 0.4571], ["Si", 0.7354, 0.7111, 0.4594], ["Si", 0.1264, 0.3705, 0.4096], ["Si", 0.3727, 0.1141, 0.4081], ["Si", 0.1112, 0.8809, 0.4132], ["Si", 0.3707, 0.6303, 0.408], ["Si", 0.6176, 0.3771, 0.4161], ["Si", 0.8701, 0.1309, 0.4133], ["Si", 0.6363, 0.8689, 0.4138], ["Si", 0.8706, 0.62, 0.407], ["Si", 0.9964, 0.2499, 0.3648], ["Si", 0.2439, 0.9933, 0.3642], ["Si", 0.9957, 0.7521, 0.3645], ["Si", 0.2499, 0.4977, 0.3638], ["Si", 0.4981, 0.2504, 0.366], ["Si", 0.7527, 0.999, 0.366], ["Si", 0.5041, 0.7535, 0.3651], ["Si", 0.744, 0.4926, 0.3647], ["Si", 0.125, 0.125, 0.3187], ["Si", 0.375, 0.375, 0.3187], ["Si", 0.125, 0.625, 0.3187], ["Si", 0.375, 0.875, 0.3187], ["Si", 0.625, 0.125, 0.3187], ["Si", 0.875, 0.375, 0.3187], ["Si", 0.625, 0.625, 0.3187], ["Si", 0.875, 0.875, 0.3187], ["Si", 0.0, 0.0, 0.2732], ["Si", 0.25, 0.25, 0.2732], ["Si", 0.0, 0.5, 0.2732], ["Si", 0.25, 0.75, 0.2732], ["Si", 0.5, 0.0, 0.2732], ["Si", 0.75, 0.25, 0.2732], ["Si", 0.5, 0.5, 0.2732], ["Si", 0.75, 0.75, 0.2732], ["Si", 0.125, 0.375, 0.2277], ["Si", 0.375, 0.125, 0.2277], ["Si", 0.125, 0.875, 0.2277], ["Si", 0.375, 0.625, 0.2277], ["Si", 0.625, 0.375, 0.2277], ["Si", 0.875, 0.125, 0.2277], ["Si", 0.625, 0.875, 0.2277], ["Si", 0.875, 0.625, 0.2277], ["Si", 0.0, 0.25, 0.1821], ["Si", 0.25, 0.0, 0.1821], ["Si", 0.0, 0.75, 0.1821], ["Si", 0.25, 0.5, 0.1821], ["Si", 0.5, 0.25, 0.1821], ["Si", 0.75, 0.0, 0.1821], ["Si", 0.5, 0.75, 0.1821], ["Si", 0.75, 0.5, 0.1821], ["Si", 0.125, 0.125, 0.1366], ["Si", 0.375, 0.375, 0.1366], ["Si", 0.125, 0.625, 0.1366], ["Si", 0.375, 0.875, 0.1366], ["Si", 0.625, 0.125, 0.1366], ["Si", 0.875, 0.375, 0.1366], ["Si", 0.625, 0.625, 0.1366], ["Si", 0.875, 0.875, 0.1366], ["Si", 0.0058, 0.9928, 0.0938], ["Si", 0.2598, 0.2473, 0.0915], ["Si", 0.999, 0.5035, 0.0895], ["Si", 0.2501, 0.7481, 0.0893], ["Si", 0.4995, 0.0029, 0.0893], ["Si", 0.7448, 0.2554, 0.0901], ["Si", 0.502, 0.4983, 0.0883], ["Si", 0.752, 0.7463, 0.0906], ["Si", 0.1383, 0.3802, 0.0496], ["Si", 0.3836, 0.1319, 0.0398], ["Si", 0.126, 0.8747, 0.0435], ["Si", 0.3726, 0.6224, 0.0427], ["Si", 0.6313, 0.3816, 0.0374], ["Si", 0.8751, 0.119, 0.0539], ["Si", 0.6237, 0.8717, 0.0466], ["Si", 0.8751, 0.627, 0.0402], ["Si", 0.0253, 0.227, 0.0176], ["Si", 0.226, 0.0282, 0.0015], ["Si", 0.9757, 0.7794, 0.9973], ["Si", 0.2662, 0.4789, 0.9959], ["Si", 0.4847, 0.2833, 0.9907], ["Si", 0.7736, 0.9812, 0.0077], ["Si", 0.5155, 0.7339, 1.0], ["Si", 0.73, 0.5353, 0.9895], ["Ta", 0.9946, 0.7814, 0.6169], ["O", 0.4271, 0.5933, 0.7857], ["O", 0.0271, 0.396, 0.7471], ["O", 0.6735, 0.303, 0.6342], ["Ta", 0.7989, 0.7453, 0.7574], ["O", 0.8285, 0.2871, 0.7039], ["O", 0.0623, 0.9445, 0.7469], ["O", 0.5418, 0.2576, 0.9388], ["O", 0.421, 0.955, 0.7307], ["O", 0.6404, 0.8348, 0.773], ["O", 0.7146, 0.7122, 0.86], ["Hf", 0.8594, 0.0097, 0.5674], ["O", 0.3005, 0.011, 0.8591], ["O", 0.7608, 0.7888, 0.6988], ["Ta", 0.6777, 0.0944, 0.9067], ["O", 0.6446, 0.1154, 0.7323], ["Hf", 0.1429, 0.7622, 0.7375], ["O", 0.1252, 0.1274, 0.4715], ["Hf", 0.3239, 0.3607, 0.5506], ["O", 0.9519, 0.4837, 0.496], ["O", 0.2702, 0.7734, 0.501], ["O", 0.529, 0.4769, 0.7173], ["O", 0.2967, 0.3772, 0.7377], ["Hf", 0.1033, 0.6218, 0.9049], ["O", 0.4431, 0.2342, 0.6659], ["Hf", 0.8006, 0.55, 0.8711], ["O", 0.8372, 0.1622, 0.6052], ["O", 0.3558, 0.5002, 0.6571], ["O", 0.9842, 0.4564, 0.899], ["O", 0.3914, 0.7048, 0.5815], ["Hf", 0.3467, 0.8118, 0.6413], ["O", 0.8264, 0.8569, 0.6032], ["Hf", 0.5845, 0.4796, 0.7818], ["O", 0.0351, 0.8057, 0.6792], ["O", 0.292, 0.7256, 0.6986], ["Hf", 0.322, 0.125, 0.6409], ["O", 0.47, 0.9502, 0.4998], ["O", 0.9676, 0.6828, 0.761], ["O", 0.2561, 0.7402, 0.8908], ["Hf", 0.0616, 0.0083, 0.6788], ["O", 0.4805, 0.4091, 0.5837], ["O", 0.2115, 0.4959, 0.5561], ["O", 0.681, 0.0138, 0.5553], ["Hf", 0.5888, 0.9312, 0.7128], ["O", 0.6209, 0.2067, 0.8596], ["O", 0.5347, 0.8049, 0.664], ["Ta", 0.2105, 0.171, 0.8509], ["O", 0.2629, 0.1177, 0.7848], ["O", 0.4971, 0.3122, 0.8027], ["O", 0.5432, 0.9761, 0.8981], ["Hf", 0.5015, 0.3493, 0.8771], ["O", 0.1947, 0.5258, 0.9512], ["Hf", 0.636, 0.8659, 0.8433], ["O", 0.4547, 0.7927, 0.9555], ["O", 0.7661, 0.2571, 0.5116], ["Ta", 0.9661, 0.2943, 0.9167], ["O", 0.8103, 0.1511, 0.798], ["Ta", 0.3455, 0.6483, 0.8408], ["O", 0.7268, 0.5973, 0.7717], ["Hf", 0.3694, 0.8902, 0.9095], ["O", 0.7709, 0.5108, 0.9369], ["O", 0.7075, 0.501, 0.5492], ["O", 0.4142, 0.9753, 0.6064], ["O", 0.8722, 0.8854, 0.9853], ["Ta", 0.8802, 0.3057, 0.763], ["O", 0.6111, 0.1248, 0.467], ["Hf", 0.7659, 0.3287, 0.5734], ["O", 0.4501, 0.8058, 0.8446], ["O", 0.0266, 0.703, 0.5579], ["O", 0.2724, 0.9822, 0.9527], ["O", 0.1899, 0.562, 0.841], ["Hf", 0.5341, 0.9193, 0.5591], ["O", 0.2536, 0.8055, 0.7906], ["Hf", 0.0422, 0.5334, 0.799], ["O", 0.8113, 0.7148, 0.5061], ["O", 0.6438, 0.4623, 0.85], ["O", 0.9985, 0.1678, 0.7546], ["O", 0.2761, 0.2225, 0.5898], ["O", 0.8869, 0.4294, 0.8145], ["O", 0.2405, 0.9545, 0.6624], ["O", 0.1052, 0.2049, 0.902], ["Hf", 0.3426, 0.5441, 0.7202], ["O", 0.6196, 0.7574, 0.5721], ["Hf", 0.543, 0.5805, 0.5612], ["O", 0.1694, 0.165, 0.6853], ["O", 0.1165, 0.1296, 0.9923], ["Hf", 0.511, 0.4033, 0.6531], ["O", 0.6088, 0.5709, 0.6283], ["O", 0.1751, 0.5875, 0.7527], ["O", 0.3068, 0.2803, 0.493], ["Hf", 0.2177, 0.6734, 0.5529], ["O", 0.1262, 0.6211, 0.4664], ["O", 0.1809, 0.7565, 0.6128], ["O", 0.9114, 0.4168, 0.5813], ["O", 0.6191, 0.6351, 0.9833], ["Hf", 0.3586, 0.9588, 0.7946], ["Hf", 0.8851, 0.5762, 0.5465], ["O", 0.8553, 0.8811, 0.7953], ["O", 0.7092, 0.0608, 0.9675], ["Hf", 0.1753, 0.2571, 0.7475], ["Ta", 0.6206, 0.1831, 0.7923], ["O", 0.8847, 0.0561, 0.6843], ["O", 0.9481, 0.9983, 0.5093], ["O", 0.5373, 0.0303, 0.8072], ["O", 0.4216, 0.5287, 0.8739], ["O", 0.6075, 0.6338, 0.4744], ["O", 0.0216, 0.7264, 0.9489], ["O", 0.8226, 0.2147, 0.9023], ["O", 0.966, 0.638, 0.8524], ["O", 0.7611, 0.9856, 0.8707], ["O", 0.4436, 0.5024, 0.5073], ["O", 0.141, 0.2981, 0.8156], ["Ta", 0.7529, 0.1583, 0.6657], ["Ta", 0.953, 0.0258, 0.7912], ["O", 0.9528, 0.3047, 0.9775], ["O", 0.8729, 0.649, 0.6223], ["O", 0.374, 0.3822, 0.9787], ["O", 0.646, 0.0252, 0.6563], ["O", 0.0534, 0.0486, 0.8376], ["Hf", 0.6981, 0.7298, 0.6339], ["O", 0.7016, 0.3377, 0.77], ["O", 0.0202, 0.9632, 0.6113], ["O", 0.343, 0.2617, 0.8723]]}, "definitions": "The barrier for holes is the channel's valence edge less the insulator's, and that for electrons is the insulator's conduction edge less the channel's. By our own rule, the glass's valence edge passes over one filled level for every 20 anions, which in oxides usually puts it 0.2 to 0.7 eV under the highest, and with nitrogen can put it further. Its conduction edge passes over up to as many empty levels that are spread over fewer than ten atoms.", "run_times": ["r²SCAN and HSE06 on the channel's crystal in our DFT code (8 atoms): 26 s on 16 vCPUs (Intel Xeon).", "melt, quench and vibrations of the glass with PET-MAD, 6 runs (104 atoms): 1,465 to 3,469 s each on 4 vCPUs (AMD EPYC, Intel Xeon).", "r²SCAN relaxation of the glass in our DFT code, 6 runs (104 atoms): 164 to 480 s each on 16 vCPUs (AMD EPYC).", "levels of the glass in our DFT code, once with HSE06 and twice with dielectric-dependent PBE0, 6 runs (104 atoms): 425 to 805 s each on 16 vCPUs (AMD EPYC, Intel Xeon).", "melt and quench of the insulator on the channel with PET-MAD, 10 runs (211 atoms): 622 to 1,787 s each on 16 vCPUs (AMD EPYC, Intel Xeon).", "r²SCAN relaxation of the stack in our DFT code, 10 runs (211 atoms): 132 to 311 s each on 16 vCPUs (AMD EPYC, Intel Xeon)."]}